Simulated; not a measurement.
{"reaction": "SiF3(OH) → SiF3 + OH", "what": "Loss of OH from trifluoro(hydroxy)silane as a radical, in the gas", "ligands": {"OH": "hydroxo"}, "about": "Each species is calculated as one uncharged molecule in vacuum, in its lowest form found, whatever its form in a real solid, liquid or vapour. Molecules are chosen to fill series, and some have never been made.", "series": ["Loss of OH from MF3(OH) as a radical, in the gas", "Loss of X from SiF3X as a radical, in the gas", "Loss of OH from Si(OH)Z3 as a radical, in the gas", "Loss of OH from Si(OH)ₙF₄₋ₙ as a radical, in the gas"], "method": {"program": "The DFT code, in Gaussian basis sets, with all electrons and scalar relativity (X2C).", "structures": "Shapes, conformers and spins were searched with the learned potential OrbMol-v2. The lowest few of each spin were then relaxed in PBE0-D3(BJ), which also gave the harmonic vibrations. That used x2c-TZVPPall on C and H, and the energies' basis on other atoms.", "energies": "Single points on those structures, each with a search for lower electronic states, in x2c-TZVPPall (quadruple zeta from K on) with added diffuse functions, and with no counterpoise correction. Open shells are unrestricted, and so is a singlet where that lowers it. Each species has the spin that is lowest in ωB97M-V, which is the main method. ωB97M(2) is a double hybrid.", "CCSD(T)": "On restricted Hartree–Fock orbitals, in x2c-TZVPPall, plus MP2's change on going to x2c-QZVPPall with added diffuse functions. Hf to Hg instead have cc-pwCVTZ-PP and cc-pwCVQZ-PP, with core potentials. The valence is correlated, with any shells just under it, and the rest is frozen. It isn't extrapolated to a complete basis.", "thermal_terms": "An ideal gas at 1 bar, of rigid rotors with PBE0-D3(BJ)'s unscaled harmonic vibrations. The entropy of modes under about 100 cm⁻¹ is damped by Grimme's formula. Only one conformer counts, so entropies and free energies of floppy molecules are rough. All the methods share these terms, and the spin–orbit shift.", "charges_and_bond_orders": "Intrinsic charges and spin populations come from the DFT code's own form of intrinsic atomic orbitals, and bond orders are Wiberg–Mayer indices in similar orbitals.", "spin_orbit_coupling": "Only degenerate radicals' first-order lowering is counted, from their PBE0 orbitals, or for a free atom from the DFT code's built-in PBE atom."}, "check_against_measurements": "This reaction counts as unchecked, as the check had too few cases like it. On 36 measured main-group bond enthalpies (nearly all to H, halogens or alkyls, and none of them to Ga or In), ωB97M-V is off by a mean of 10 kJ/mol (3.1%), and passes the marks that were set beforehand.", "check_of_the_search": "Of 139 random reactions that were searched again, with 2.5 times the effort and other random starts, 0 of 263 species and 2 of 32 saddles came out over 4 kJ/mol lower. The largest fall in a barrier was 41 kJ/mol (13%). The reaction enthalpies moved by a mean of 0.1 kJ/mol (0.04%). That leaves out 1 whose repeat hadn't ended.", "products_less_reactants": {"enthalpy_at_298_K_kJ_per_mol": {"ωB97M-V": 581.4, "PBE0-D3(BJ)": 555.8, "r²SCAN-D4": 555.9, "ωB97M(2)": 578.3, "CCSD(T)": 583.2}, "agreement": "The 5 values agree on its sign. They span 27 kJ/mol, or 5% of ωB97M-V's.", "its_parts_kJ_per_mol": {"ωB97M-V electronic energy": 594.3, "spin–orbit shift": -0.8, "PBE0-D3(BJ) zero-point energy": -17.5, "heating to 298 K": 5.4}, "PBE0-D3(BJ)_entropy_at_298_K_J_per_mol_K": 151, "ωB97M-V_Gibbs_energy_at_1_bar_kJ_per_mol": {"298 K": 536, "500 K": 506, "700 K": 475}, "D3(BJ)_dispersion's_part_of_PBE0's_value_kJ_per_mol": 2.8}, "the_broken_bond_in_PBE0-D3(BJ)": {"ligand": "OH", "distances_Å": {"Si–O": 1.604}, "bond_order": 0.84, "relaxed_force_constant_N_per_m": 560, "ligand's_intrinsic_charge_e": -0.43, "ligand's_Bader_charge_e": -0.8, "electronic_energy_to_part_the_unrelaxed_fragments_kJ_per_mol": 569, "their_relaxation_afterwards_kJ_per_mol": {"the rest": -1, "the ligand": -1}}, "ceilings_on_the_rate": {"method": "A rough ceiling, as no path was searched: the equilibrium constant, times the rate at which the two products would rejoin if every collision of hard spheres 5 Å across did so, and at most kT/h. A barrier to rejoining, a change of spin or the need to line up makes the real rate lower, perhaps by powers of ten. It's the forward rate alone, in the high-pressure limit, so a small molecule at a reactor's pressure can be far slower, and a surface far faster. The rates aren't checked against measurements, and an error of 10 kJ/mol changes one 8-fold at 300 °C. The methods share their entropies, whose error can be tenfold too, and isn't in the spread.", "200 °C": {"log10_of_the_rate_per_s": {"ωB97M-V": -46.3, "PBE0-D3(BJ)": -43.5, "r²SCAN-D4": -43.5, "ωB97M(2)": -45.9, "CCSD(T)": -46.5}, "spread_across_methods_in_powers_of_ten": 3.0, "in_ωB97M-V": {"set_by": "the products' parting", "ΔH_kJ_per_mol": 581, "log10_of_the_prefactor_of_exp(−ΔH/RT)_per_s": 17.9}}, "300 °C": {"log10_of_the_rate_per_s": {"ωB97M-V": -35.1, "PBE0-D3(BJ)": -32.8, "r²SCAN-D4": -32.8, "ωB97M(2)": -34.8, "CCSD(T)": -35.3}, "spread_across_methods_in_powers_of_ten": 2.5, "in_ωB97M-V": {"set_by": "the products' parting", "ΔH_kJ_per_mol": 581, "log10_of_the_prefactor_of_exp(−ΔH/RT)_per_s": 17.8}}, "400 °C": {"log10_of_the_rate_per_s": {"ωB97M-V": -27.3, "PBE0-D3(BJ)": -25.3, "r²SCAN-D4": -25.3, "ωB97M(2)": -27.0, "CCSD(T)": -27.4}, "spread_across_methods_in_powers_of_ten": 2.1, "in_ωB97M-V": {"set_by": "the products' parting", "ΔH_kJ_per_mol": 581, "log10_of_the_prefactor_of_exp(−ΔH/RT)_per_s": 17.8}}}, "species": [{"species": "SiF3(OH)", "name": "trifluoro(hydroxy)silane", "formula": "HF3OSi", "spin": "singlet", "starts_relaxed": {"by the learned potential": 24, "by DFT, until clearly higher": 3}, "in_PBE0-D3(BJ)": {"bonds_to_the_centre": [{"ligand": "F", "count": 3, "distances_Å": {"Si–F": 1.572}, "bond_order": 0.68, "relaxed_force_constant_N_per_m": 592, "ligand's_intrinsic_charge_e": -0.55}, {"ligand": "OH", "count": 1, "distances_Å": {"Si–O": 1.604}, "bond_order": 0.84, "relaxed_force_constant_N_per_m": 560, "ligand's_intrinsic_charge_e": -0.43}], "angles_degrees": {"F–Si–F": [107, 109], "F–Si–O": [107, 112]}, "centre's_charge_e": {"intrinsic": 2.08, "Bader": 3.33}, "dipole_moment_D": 2.12, "highest_filled_level_eV": -10.75, "orbital_gap_eV": 10.05, "zero_point_energy_kJ_per_mol": 62.2, "entropy_at_298_K_J_per_mol_K": 316, "strongest_harmonic_infrared_bands_[cm⁻¹,km/mol]": [[805, 109], [986, 224], [1014, 248], [1041, 198], [3953, 139]], "atoms_Å": "Si 0.000 0.000 0.000; F -0.024 -1.378 -0.756; F -1.463 0.264 0.511; F 0.952 -0.120 1.235; O 0.551 1.193 -0.919; H 0.101 1.433 -1.728"}}, {"species": "SiF3", "name": "silicon trifluoride", "formula": "F3Si", "spin": "doublet", "⟨S²⟩_in_ωB97M-V": 0.751, "starts_relaxed": {"by the learned potential": 16, "by DFT, until clearly higher": 3}, "in_PBE0-D3(BJ)": {"bonds_to_the_centre": [{"ligand": "F", "count": 3, "distances_Å": {"Si–F": 1.581}, "bond_order": 0.73, "relaxed_force_constant_N_per_m": 555, "ligand's_intrinsic_charge_e": -0.54}], "angles_degrees": {"F–Si–F": [108]}, "centre's_charge_e": {"intrinsic": 1.63, "Bader": 2.55}, "centre's_intrinsic_spin_population": 0.83, "dipole_moment_D": 1.11, "highest_filled_level_eV": -7.92, "orbital_gap_eV": 4.48, "zero_point_energy_kJ_per_mol": 22.1, "entropy_at_298_K_J_per_mol_K": 283, "strongest_harmonic_infrared_bands_[cm⁻¹,km/mol]": [[282, 20], [399, 58], [826, 75], [954, 371]], "atoms_Å": "Si 0.000 0.000 0.000; F -1.015 0.765 0.940; F -0.079 0.652 -1.438; F 1.459 0.234 0.562"}}, {"species": "OH", "name": "hydroxyl radical", "formula": "HO", "smiles": "[OH]", "spin": "doublet", "⟨S²⟩_in_ωB97M-V": 0.753}], "run_times": ["search over shapes, conformers and spins, with the learned potential OrbMol-v2, 3 runs (2 to 6 atoms): 14 to 37 s each on 4 vCPUs (AMD EPYC, Intel Xeon).", "PBE0-D3(BJ) relaxations and vibrations, in the DFT code, 3 runs (2 to 6 atoms): 5 to 42 s each on 4 vCPUs (AMD EPYC).", "single points in four functionals, with PBE0's charges and bond orders, in the DFT code, 3 runs (2 to 6 atoms): 8 to 24 s each on 4 vCPUs (AMD EPYC).", "CCSD(T) in a triple-zeta basis, and MP2 in a quadruple-zeta one, in the DFT code (6 atoms): 9 s on 8 vCPUs (AMD EPYC).", "CCSD(T) in a triple-zeta basis, and MP2 in a quadruple-zeta one, in the DFT code, 2 runs (2 to 4 atoms): 3 to 16 s each on 4 vCPUs (AMD EPYC).", "PBE0-D3(BJ) single points of the two unrelaxed fragments, in the DFT code (4 atoms): 4 s on 4 vCPUs (AMD EPYC)."]}